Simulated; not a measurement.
{"formula": "Y6As2P3Te", "space_group": "C2/m", "property": "Bader charges", "method": {"name": "r²SCAN, with Bader's analysis of the density", "program": "our DFT code", "known_error": "In our tests on over 100 crystals, our DFT code's and VASP's mean charges of an element differed by 0.01 e in the median, and by about 0.3 e at most, in perchlorates, where our DFT code's match a calculation with all the electrons."}, "notes": ["A Bader charge is not an oxidation state: in a salt it's usually smaller, and in an alloy it also counts how the atoms share the space.", "Our own script averages the atoms' charges, and gives any maximum of the density on a bond between two like atoms of a non-metal or metalloid to those atoms.", "Electrons between the atoms, as in an electride, count as an atom's unless the density has a maximum there.", "The values leave out spin–orbit coupling."], "values": {"mean_charges_e": {"Y": 1.82, "As": -1.86, "P": -1.94, "Te": -1.39}, "mean_basin_volumes_Å3": {"Y": 15.5, "As": 34.0, "P": 31.8, "Te": 37.4}}, "structure": {"cell": {"a": 17.909, "b": 4.094, "c": 8.242, "beta": 103.46}, "sites": [["Y", "4i", 0.1667, 0, 0.0863], ["Y", "4i", 0.1753, 0, 0.5848], ["Y", "4i", 0.4989, 0, 0.7724], ["As", "4i", 0.3337, 0, 0.1674], ["P", "2a", 0, 0, 0], ["P", "4i", 0.3353, 0, 0.6671], ["Te", "2c", 0, 0, 0.5]], "relaxed_in": "r²SCAN", "starting_structure": "a calculated one from the Alexandria database"}, "ground_state": {"method": "r²SCAN", "program": "our DFT code", "energy_above_hull_meV_per_atom": 13, "magnetic_order": "none"}, "run_times": {"this_property": ["Our DFT code, r²SCAN single point with Bader charges (12 atoms, 288 k-points): 16 s on 16 vCPUs (AMD EPYC)."]}}